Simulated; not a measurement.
{"material": "amorphous SiO₂/largely crystalline HfO₂ with an oxide layer of Tc, at 10.9×10¹⁴ cations/cm²", "family": "thinner and thicker dipole layers between amorphous silica and largely crystalline hafnia", "design": {"dopant": "Tc", "codopant": null, "share": 50, "cations": 12}, "added_cations_1e14_per_cm2": {"Tc": 10.88}, "method": "Learned potentials made this structure. NEP89 quenched the two films, and PET-MAD relaxed them, and then, with every mass set to 25 u, melted the middle of the stack at 5000 K, held it at 3200 K for 4.5 ps, cooled it to 1400 K in 9 ps and then to 100 K, and relaxed it. r²SCAN at 500 eV (PAW, Γ point, dipole correction) then relaxed it for up to 12 steps, towards 0.12 eV/Å. Atoms tagged 0 stayed where the potentials put them, and those tagged 2 moved as one body. The undoped stacks' and crystalline oxides' values were calculated beforehand in the DFT code, with the same PAW files. A threshold shift is the vacuum step of a blank, which is the same stack with a layer of HfO₂, less this stack's. In trials with Tc alone, at eight cations a cell, no chain of bonds joined the silica to the hafnia in 8 of 11 cells. The shift of such a cell is that of two separate faces with the oxide between them, and not of a bonded gate stack. The blank's layer has as many cations as this one. What HSE06 adds to the blank is taken from a blank with eight. No cell was tested for whether bonds still join the silica to the hafnia.", "check_against_measurements": "At this dose the method failed its check. With La, Al and Y, mean shifts from the blank were 0.37 V off, where predicting no shift gives 0.29, though the three came out in the measured order. From the stack with no layer, which wasn't the check's zero, they were 0.20 V off. The measured values were interpolated or scaled from other doses, and the other elements and quantities are unchecked at this one. No measured shift was compared for Tc.", "limits": "There is no silicon channel, gate metal or fixed charge, and the layer was put at the interface by hand. The potentials have no explicit long-range electrostatics. PET-MAD's energies favour large dipoles more than r²SCAN's do, so it probably exaggerates differences between layers. The slab's free faces can set its gap. The melt's height is fixed by an assumed volume for each oxide, which the added thickness mostly repeats.", "note": "This is one small glass. Its step scatters from glass to glass by 0.6 to 1.2 V, depending on the layer, so only the mean of many is a prediction. A state's shares are as the DFT code divides it among the atoms, and another division would give other shares.", "zero_of_the_shifts": "The blank only adds HfO₂ to HfO₂, which should shift nothing, yet its vacuum step lies 0.41 ± 0.05 V from that of the stack with no layer, for an unknown cause. So the zero of these shifts is unsure by about that much, and those from the blank were mostly more negative than the measured ones.", "left_out_of_the_mean_because": "the gap was under 0.2 eV", "r2SCAN": {"vacuum_step_hafnia_less_silica_eV": 0.697, "slab_gap_eV": 0.03, "highest_filled_state_shares": {"Si": 0.0, "O": 0.95, "Hf": 0.05, "Tc": 0.0}, "lowest_empty_state_shares": {"Si": 0.02, "O": 0.47, "Hf": 0.0, "Tc": 0.51}, "threshold_shift_V": -2.925, "largest_force_left_eV_per_angstrom": 0.993, "dopants": {"Tc": {"effective_coordination_number": 3.8, "oxygen_bond_angstrom": 1.711, "share_of_its_oxygens_on_Si": 0.09, "share_of_its_oxygens_on_Hf": 0.3}}, "Si_O_Si_bridges": 46, "oxygens_on_one_Si": 4, "O_O_bonds": 0}, "structure_from_the_learned_potentials": {"cell_angstrom": [10.5, 10.5, 36.0], "elements": "Si O O O O O O Si O Si O O Si O Si Si O O O O O O O Si O Si Si Si O Si O O Si O Si O O O Si Si O O O O O O Si Si O O O O O O Si Si O O O O O Si Si O O O O Si O Si O Si O Hf Hf O Hf Hf Hf O O Hf Hf O O Hf Hf O Hf O O O O O O O Hf O Hf Hf O O O Hf O O O O O O Hf O O Hf O O O Hf O O O Hf O O O Hf O Hf O O O O O O O Hf Hf O Hf Hf O O O O O O O O O O O O O O O O O Tc O O O O O Tc O Tc O O O Tc Tc O Tc O Tc O O O O O O Tc O O O Tc Tc O O O Tc O O O Tc O O O", "tags": "000101010101000101100110101010011100000101101001111000110010110010111110122221212221221211212122211112212211221111111222222112211121212112212111111111111111111111111111111111111111111111111111111111", "positions_angstrom": [[4.192, 7.309, 6.591], [10.113, 2.678, 7.267], [5.676, 0.878, 5.469], [0.255, 3.987, 16.378], [7.445, 2.252, 6.974], [4.879, 4.268, 21.645], [2.158, 2.069, 6.745], [6.605, 9.224, 11.445], [2.629, 6.923, 6.363], [1.114, 8.375, 12.323], [1.363, 6.406, 8.691], [3.53, 5.157, 12.498], [7.486, 5.762, 8.925], [6.693, 7.176, 8.812], [5.198, 10.013, 6.288], [8.61, 0.274, 10.062], [8.448, 8.192, 6.724], [7.68, 4.967, 10.264], [8.267, 5.775, 12.586], [10.499, 6.681, 6.324], [5.989, 3.708, 5.601], [3.725, 3.371, 10.547], [1.352, 8.103, 10.725], [3.377, 1.341, 7.541], [2.792, 8.102, 18.264], [1.363, 6.176, 7.064], [0.574, 0.696, 11.811], [5.959, 2.256, 6.351], [9.774, 1.437, 16.039], [1.162, 3.162, 7.427], [6.44, 9.789, 7.309], [9.671, 3.546, 14.148], [0.8, 6.663, 10.188], [10.086, 0.071, 10.685], [8.837, 1.728, 7.571], [5.156, 6.067, 6.231], [8.263, 9.516, 9.127], [6.666, 4.734, 7.971], [5.213, 7.354, 9.429], [0.636, 3.843, 14.799], [4.788, 8.552, 5.685], [6.271, 10.323, 15.745], [4.693, 5.986, 10.209], [4.737, 2.256, 7.451], [5.871, 4.371, 11.942], [1.644, 3.34, 8.982], [6.424, 5.077, 6.377], [8.927, 2.421, 13.29], [7.353, 0.156, 11.108], [8.182, 3.166, 12.078], [10.112, 7.86, 12.766], [8.926, 6.031, 8.242], [8.643, 1.626, 9.179], [3.774, 10.405, 6.957], [7.467, 4.584, 11.792], [8.96, 7.098, 11.906], [4.245, 7.67, 8.188], [7.83, 5.786, 5.876], [5.416, 8.614, 10.509], [1.404, 4.589, 6.74], [1.296, 5.071, 13.981], [2.066, 5.772, 12.739], [8.938, 6.659, 6.731], [8.978, 0.225, 6.959], [1.311, 8.106, 15.93], [2.813, 1.052, 9.038], [1.319, 5.559, 11.293], [2.499, 2.395, 9.998], [1.629, 1.791, 11.241], [4.44, 4.701, 11.236], [7.725, 8.097, 11.633], [8.029, 9.513, 7.517], [4.548, 1.809, 26.362], [9.453, 1.534, 30.105], [4.205, 9.367, 29.004], [0.706, 7.928, 30.528], [5.954, 1.532, 30.105], [0.834, 8.534, 25.236], [9.453, 6.783, 30.104], [2.48, 9.986, 24.899], [2.455, 8.25, 28.711], [7.703, 9.37, 29.007], [2.454, 6.78, 30.101], [4.253, 9.755, 26.832], [0.701, 5.487, 30.47], [0.704, 4.116, 29.002], [9.42, 5.204, 26.356], [7.699, 5.49, 30.477], [2.221, 5.686, 26.371], [0.939, 9.541, 26.909], [7.705, 2.682, 30.531], [7.452, 4.277, 22.208], [5.954, 3.002, 28.715], [4.809, 1.995, 23.662], [7.705, 7.931, 30.531], [4.203, 7.928, 30.53], [7.703, 4.12, 29.005], [5.932, 9.705, 24.739], [3.988, 8.51, 24.625], [3.938, 3.266, 25.071], [7.784, 1.51, 26.916], [2.454, 3.0, 28.71], [4.202, 2.679, 30.529], [2.546, 0.668, 26.455], [7.699, 0.24, 30.479], [9.442, 0.281, 28.52], [6.114, 6.588, 20.869], [0.263, 8.601, 19.064], [0.706, 2.678, 30.529], [2.45, 0.276, 28.519], [5.872, 5.789, 22.844], [7.912, 6.666, 26.276], [0.165, 6.303, 22.737], [9.195, 7.568, 22.47], [3.782, 2.759, 16.565], [4.244, 6.88, 23.137], [5.557, 7.294, 25.503], [0.705, 9.366, 29.003], [9.453, 8.254, 28.716], [5.949, 0.279, 28.519], [0.701, 0.237, 30.472], [4.204, 4.117, 29.002], [2.451, 5.526, 28.518], [10.48, 9.072, 21.749], [4.042, 5.5, 19.256], [5.954, 6.78, 30.104], [5.948, 5.529, 28.518], [6.106, 5.547, 26.372], [7.444, 2.31, 24.166], [2.302, 2.294, 25.288], [4.204, 0.237, 30.475], [2.12, 7.46, 20.958], [5.955, 8.253, 28.716], [4.138, 4.599, 26.74], [9.442, 5.53, 28.518], [2.133, 6.221, 22.829], [5.969, 0.344, 26.428], [9.454, 3.004, 28.716], [2.454, 1.531, 30.102], [7.42, 8.282, 25.192], [4.204, 5.486, 30.474], [0.375, 6.664, 25.911], [9.58, 2.998, 25.657], [7.494, 9.408, 26.842], [5.227, 9.099, 20.081], [2.747, 0.29, 16.009], [7.742, 8.878, 21.329], [0.782, 5.891, 19.008], [5.686, 4.652, 24.556], [2.026, 7.992, 23.665], [8.887, 4.938, 24.363], [9.7, 0.338, 25.301], [1.326, 9.961, 12.564], [2.154, 7.374, 13.082], [2.113, 10.209, 20.259], [7.678, 1.589, 14.006], [0.63, 1.606, 27.216], [1.17, 8.84, 20.457], [8.481, 9.503, 14.409], [7.627, 4.284, 26.91], [5.183, 5.169, 14.78], [9.383, 8.444, 24.346], [0.72, 4.409, 26.948], [3.663, 4.305, 20.364], [4.14, 9.759, 22.768], [9.356, 2.789, 16.972], [8.972, 6.599, 20.585], [6.043, 9.626, 12.968], [6.085, 5.975, 17.216], [7.082, 10.388, 14.297], [9.792, 5.358, 19.576], [9.727, 2.727, 22.755], [3.168, 1.78, 15.354], [6.899, 7.319, 14.93], [5.631, 6.506, 15.694], [7.259, 8.034, 18.669], [2.826, 7.511, 25.983], [2.228, 4.746, 21.271], [9.694, 6.736, 10.496], [10.094, 4.001, 20.506], [2.738, 1.58, 21.945], [6.601, 8.152, 20.211], [2.597, 4.974, 24.465], [1.669, 2.584, 14.61], [2.485, 5.777, 16.784], [2.639, 7.45, 16.717], [9.526, 1.494, 26.512], [10.045, 1.372, 12.849], [7.757, 3.105, 16.553], [4.231, 7.736, 15.794], [4.236, 0.949, 22.354], [9.47, 2.238, 18.548], [8.877, 4.857, 18.213], [7.364, 7.06, 23.326], [8.409, 3.493, 23.435], [4.356, 1.536, 14.174], [5.288, 1.148, 21.064], [3.494, 2.854, 19.547]]}, "structure_after_r2SCAN": {"cell_angstrom": [10.5, 10.5, 36.0], "elements": "Si O O O O O O Si O Si O O Si O Si Si O O O O O O O Si O Si Si Si O Si O O Si O Si O O O Si Si O O O O O O Si Si O O O O O O Si Si O O O O O Si Si O O O O Si O Si O Si O Hf Hf O Hf Hf Hf O O Hf Hf O O Hf Hf O Hf O O O O O O O Hf O Hf Hf O O O Hf O O O O O O Hf O O Hf O O O Hf O O O Hf O O O Hf O Hf O O O O O O O Hf Hf O Hf Hf O O O O O O O O O O O O O O O O O Tc O O O O O Tc O Tc O O O Tc Tc O Tc O Tc O O O O O O Tc O O O Tc Tc O O O Tc O O O Tc O O O", "tags": "000101010101000101100110101010011100000101101001111000110010110010111110122221212221221211212122211112212211221111111222222112211121212112212111111111111111111111111111111111111111111111111111111111", "positions_angstrom": [[4.192, 7.309, 6.591], [10.113, 2.678, 7.267], [5.676, 0.878, 5.469], [0.814, 4.037, 16.393], [7.445, 2.252, 6.974], [6.35, 4.943, 21.428], [2.158, 2.069, 6.745], [6.526, 9.29, 11.46], [2.629, 6.923, 6.363], [1.13, 8.436, 12.282], [1.363, 6.406, 8.691], [3.557, 5.188, 12.474], [7.486, 5.762, 8.925], [6.693, 7.176, 8.812], [5.198, 10.013, 6.288], [8.585, 0.28, 10.07], [8.448, 8.192, 6.724], [7.704, 4.956, 10.263], [8.251, 5.894, 12.555], [10.499, 6.681, 6.324], [5.989, 3.708, 5.601], [3.737, 3.358, 10.556], [1.345, 8.157, 10.679], [3.377, 1.341, 7.541], [4.495, 8.402, 17.778], [1.363, 6.176, 7.064], [0.545, 0.738, 11.84], [5.959, 2.256, 6.351], [10.473, 1.51, 16.379], [1.162, 3.162, 7.427], [6.44, 9.789, 7.309], [9.873, 3.484, 14.311], [0.782, 6.714, 10.174], [10.043, 0.101, 10.728], [8.837, 1.728, 7.571], [5.156, 6.067, 6.231], [8.263, 9.516, 9.127], [6.666, 4.734, 7.971], [5.213, 7.354, 9.429], [0.884, 3.853, 14.803], [4.788, 8.552, 5.685], [6.187, 10.312, 15.832], [4.701, 5.972, 10.181], [4.737, 2.256, 7.451], [5.897, 4.386, 11.935], [1.644, 3.34, 8.982], [6.424, 5.077, 6.377], [8.982, 2.489, 13.423], [7.286, 0.205, 11.06], [8.28, 3.282, 12.211], [10.118, 7.963, 12.727], [8.926, 6.031, 8.242], [8.643, 1.626, 9.179], [3.774, 10.405, 6.957], [7.499, 4.638, 11.824], [8.946, 7.217, 11.891], [4.245, 7.67, 8.188], [7.83, 5.786, 5.876], [5.39, 8.614, 10.497], [1.404, 4.589, 6.74], [1.349, 5.13, 13.935], [2.094, 5.826, 12.693], [8.938, 6.659, 6.731], [8.978, 0.225, 6.959], [3.013, 8.446, 15.483], [2.813, 1.052, 9.038], [1.323, 5.608, 11.258], [2.493, 2.4, 10.004], [1.591, 1.826, 11.231], [4.463, 4.7, 11.225], [7.69, 8.211, 11.673], [8.029, 9.513, 7.517], [5.987, 2.434, 26.264], [10.866, 2.192, 30.089], [5.618, 10.026, 28.988], [2.119, 8.587, 30.512], [7.367, 2.191, 30.09], [2.307, 9.136, 25.2], [10.866, 7.442, 30.088], [3.936, 10.622, 24.864], [3.868, 8.909, 28.696], [9.116, 10.029, 28.991], [3.867, 7.439, 30.085], [5.683, 10.4, 26.824], [2.113, 6.146, 30.455], [2.117, 4.775, 28.986], [10.833, 5.826, 26.313], [9.112, 6.148, 30.461], [3.639, 6.304, 26.366], [2.361, 10.187, 26.863], [9.118, 3.341, 30.515], [8.784, 4.709, 22.316], [7.367, 3.661, 28.7], [5.911, 2.71, 23.4], [9.118, 8.59, 30.516], [5.616, 8.587, 30.514], [9.115, 4.778, 28.989], [7.368, 10.341, 24.717], [5.45, 9.145, 24.624], [5.346, 3.877, 25.019], [9.159, 2.154, 27.021], [3.867, 3.659, 28.694], [5.615, 3.338, 30.514], [3.948, 1.298, 26.431], [9.112, 0.899, 30.464], [10.855, 0.94, 28.504], [7.493, 7.261, 20.79], [1.911, 8.675, 18.872], [2.119, 3.337, 30.513], [3.862, 0.935, 28.503], [7.319, 6.379, 22.764], [9.341, 7.3, 26.213], [1.655, 6.879, 22.72], [10.671, 8.098, 22.449], [4.186, 3.364, 16.189], [5.707, 7.457, 23.136], [6.995, 7.958, 25.509], [2.117, 10.025, 28.987], [10.865, 8.913, 28.7], [7.362, 0.938, 28.504], [2.113, 0.896, 30.456], [5.617, 4.776, 28.987], [3.863, 6.184, 28.502], [11.98, 9.486, 21.501], [5.227, 6.222, 19.215], [7.367, 7.439, 30.088], [7.361, 6.188, 28.502], [7.504, 6.193, 26.345], [8.573, 2.947, 24.469], [3.699, 2.949, 25.32], [5.617, 0.896, 30.459], [3.751, 7.944, 20.884], [7.368, 8.912, 28.7], [5.558, 5.23, 26.732], [10.854, 6.188, 28.503], [3.621, 6.824, 22.854], [7.407, 0.996, 26.4], [10.866, 3.663, 28.7], [3.867, 2.19, 30.087], [8.869, 8.927, 25.164], [5.616, 6.145, 30.458], [1.808, 7.284, 25.877], [10.908, 3.618, 25.695], [8.928, 10.045, 26.818], [7.013, 9.758, 19.645], [3.206, 0.862, 16.342], [9.379, 9.318, 21.062], [2.035, 5.985, 19.074], [7.101, 5.324, 24.522], [3.48, 8.621, 23.612], [10.285, 5.501, 24.334], [10.99, 0.965, 25.375], [1.345, 10.014, 12.541], [2.171, 7.424, 13.006], [3.564, 10.565, 19.891], [7.702, 1.707, 14.148], [2.043, 2.233, 27.201], [2.7, 9.184, 20.262], [8.12, 9.613, 14.28], [9.033, 4.95, 26.907], [6.946, 4.668, 14.728], [10.845, 9.05, 24.262], [2.128, 5.046, 26.935], [5.006, 4.967, 20.298], [5.611, 10.336, 22.742], [10.118, 2.814, 17.4], [10.352, 6.813, 20.702], [5.858, 9.787, 12.902], [7.141, 5.591, 17.263], [6.776, 10.613, 14.308], [11.09, 5.478, 19.783], [10.851, 3.002, 23.01], [3.574, 2.102, 15.287], [8.478, 6.888, 15.291], [7.087, 6.058, 15.681], [8.869, 8.152, 18.492], [4.237, 8.143, 25.951], [3.653, 5.27, 21.355], [9.674, 6.824, 10.48], [11.474, 4.191, 20.78], [3.783, 1.78, 21.898], [8.201, 8.629, 19.968], [4.04, 5.589, 24.474], [2.039, 2.696, 14.424], [3.464, 6.054, 16.726], [4.088, 7.557, 16.395], [10.899, 2.111, 26.59], [10.02, 1.389, 12.896], [8.455, 3.056, 17.242], [5.653, 7.22, 15.394], [5.388, 1.478, 22.231], [10.493, 2.246, 18.934], [10.035, 4.866, 18.54], [8.794, 7.685, 23.26], [9.654, 3.967, 23.642], [4.828, 1.542, 14.226], [6.287, 1.709, 20.841], [4.798, 3.546, 19.441]]}, "run_times": ["melt and quench of 2 cells with the learned potential PET-MAD, 64 runs (198 atoms): 2,517 to 8,341 s each on 4 vCPUs (AMD EPYC, Intel Xeon).", "r²SCAN relaxation, 91 runs (198 atoms): 390 to 1,770 s each on 16 vCPUs (AMD EPYC, Intel Xeon).", "HSE06 single point (198 atoms): 1,706 s on 16 vCPUs (AMD EPYC).", "r²SCAN relaxation, 2 runs (198 atoms): 1,779 to 1,845 s each on 16 vCPUs (AMD EPYC, Intel Xeon)."]}